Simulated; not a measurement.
{"formula": "Na2MgSnSe4", "space_group": "C2", "property": "band gap", "method": {"name": "HSE06, without phonons or spin–orbit coupling, but for the values that name the coupling", "program": "dft", "known_error": "In our tests on 150 semiconductors to which it gave 1 to 4 eV, HSE06 missed the measured gap by 0.3 eV on average, and was up to about 1 eV too narrow in ionic ones."}, "notes": ["The change that spin–orbit coupling makes to the gap is from HSE06 made self-consistent with it.", "In our tests on 16 gaps under 4 eV, HSE06 with the coupling was 0.2 eV narrower than measured on average, and it can be 1 eV narrower in an ionic crystal."], "caution": "The crystal's structure or ground state is in some doubt; see the notes after the results.", "values": {"band_gap_eV": 2.36, "gap_type": "direct", "valence_top_at": "Γ", "conduction_bottom_at": "Γ", "least_direct_gap_eV": 2.36, "band_gap_with_spin_orbit_eV": 2.27, "least_direct_gap_with_spin_orbit_eV": 2.27}, "structure": {"cell": {"a": 8.811, "b": 8.779, "c": 6.945, "beta": 129.49}, "sites": [["Na", "2a", 0, 0, 0], ["Na", "2b", 0, 0.221, 0.5], ["Mg", "2a", 0, 0.4432, 0], ["Sn", "2b", 0, 0.6682, 0.5], ["Se", "4c", 0.2174, 0.501, 0.468], ["Se", "4c", 0.2267, 0.7781, 0.9395]], "relaxed_in": "r²SCAN+rVV10", "starting_structure": "a calculated one, made by putting other elements into a structure from the Materials Project or the Crystallography Open Database and relaxing it with the learned potential PET-OMat"}, "ground_state": {"method": "r²SCAN+rVV10", "program": "dft", "energy_above_hull_meV_per_atom": 35, "band_gap_eV": 1.89, "band_gap_with_spin_orbit_eV": 1.81, "magnetic_order": "none"}, "notes_on_the_results": {"notes": ["The remaining notes are on the crystal's structure and ground state.", "The crystal's relaxation moved far from the starting structure.", "The crystal lies 35 meV per atom above another structure of this formula, one from our own calculations in space group P2/c."]}, "run_times": {"this_property": ["HSE06 single point with band energies (8 atoms, 48 k-points, bands at 5 k-points): 25 s on 16 vCPUs (Intel Xeon 6975P-C).", "HSE06 single point (8 atoms, 16 k-points): 11 s on 16 vCPUs (Intel Xeon).", "HSE06+SOC single point (8 atoms, 16 k-points): 2.4 min on 16 vCPUs (Intel Xeon).", "Together these used 48 vCPU-minutes."]}}